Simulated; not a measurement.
{"formula": "MgIrPtIn", "space_group": "F-43m", "property": "Mössbauer parameters", "of": {"nucleus": "193Ir"}, "method": {"name": "r²SCAN", "program": "dft", "known_error": "In our tests its isomer shifts missed 7 measured ones by 0.12 mm/s on average, of a range of 2.5, but none was in an alloy."}, "notes": ["The parameters are for atoms at rest. They are calculated with harder PAW data than usual. Velocities are for the γ ray of 73 keV.", "The isomer shift is against Ir metal, from the density at the nucleus by a straight line that is fitted to the measured shifts of 7 sites. So few sites make the known error itself unsure, and five of them are complex ions, which we calculated in salts of our own choice.", "The values leave out spin–orbit coupling."], "structure": {"cell": {"a": 6.366}, "sites": [["Mg", "4a", 0, 0, 0], ["Ir", "4c", 0.25, 0.25, 0.25], ["Pt", "4d", 0.75, 0.75, 0.75], ["In", "4b", 0.5, 0.5, 0.5]], "relaxed_in": "r²SCAN", "starting_structure": "a calculated one from the Alexandria database"}, "values": {"sites": {"Ir": {"isomer_shift_mm_per_s": -1.04, "quadrupole_splitting_mm_per_s": 0}}}, "ground_state": {"method": "r²SCAN", "program": "dft", "energy_above_hull_meV_per_atom": 75, "magnetic_order": "none"}, "notes_on_the_results": {"notes": ["By Löwdin's projections, Ir's d orbitals hold 8.44 electrons. These counts move charge from anions to cations, so they compare only between sites with like neighbours, and to about 0.03 electron."]}, "run_times": {"this_property": ["r²SCAN single point with electric field gradients, 2 runs (4 atoms, 800 eV cutoff): 61 s (18×18×18 k-mesh) and 2.2 min (25×25×25 k-mesh) on 4 vCPUs (Intel Xeon).", "r²SCAN single point (4 atoms, 15×15×15 k-mesh): 9 s on 4 vCPUs (AMD EPYC).", "Together these used 13 vCPU-minutes."]}}